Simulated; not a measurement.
{"title": "Cl• breaking the last Ge–Ge back bond of (*Ge)GeCl₃, on Ge(111), with one H on each top Ge atom (after 2 HCl)", "sort": "a radical's attack on the last back bond", "process": "chemical etching, by neutral molecules or atoms in a vacuum, with no ions, light or solvent", "equation": "(*Ge)GeCl₃ + Cl(g) → *Ge• + GeCl₄(g)", "notation": "A star marks an atom that is bound to the rest of the solid, a dot a dangling bond, and (g) one molecule or atom in the gas.", "surface": "Ge(111), with one H on each top Ge atom. On the reacting Ge atom, Cl took the place of H. The surface had already been through (*Ge)₃GeCl + HCl(g) → (*Ge)₂GeCl₂ + *GeH. Then came (*Ge)₂GeCl₂ + HCl(g) → (*Ge)GeCl₃ + *GeH. Each earlier step gave the lowest such product that a search found, whatever its barrier.", "molecules": ["Cl, chlorine atom"], "series": [{"series": "A radical breaks one of a surface atom's bonds (the etchant: Cl; the atom's end groups: Cl₃; the atom's bonds to the solid: 1; the atom that the radical attacks: the reacting one; the earlier steps: 2 × HCl; the kind of bond: one to the solid)", "what_changes": "the surface and its site", "here": "Ge(111), with one H on each top Ge atom; site 1; (*Ge)GeCl₃; bond to *Ge (a back bond)"}, {"series": "A radical breaks one of a surface atom's bonds (the etchant: Cl; the surface: Ge(111), with one H on each top Ge atom; the site: 1; the atom's end groups at first: Cl; the atom that the radical attacks: the reacting one; the kind of bond: one to the solid; the earlier steps' gas: HCl)", "what_changes": "the number of earlier steps on that atom", "here": "2, (*Ge)GeCl₃, bond to *Ge (a back bond)"}, {"series": "A radical breaks one of a surface atom's bonds (the etchant: X; the surface: Ge(111), with one H on each top Ge atom; the site: 1; the bond: to *Ge (a back bond); the atom's end groups: X₃; the atom's bonds to the solid: 1; the atom that the radical attacks: the reacting one; the earlier steps: 2 × HX)", "what_changes": "the halogen X", "here": "Cl"}], "method": {"slab": "The slab was cut from the bulk crystal, with 3 bilayers and an H-capped back. The lowest bilayer and its H are held. For this record DFT relaxed all but the 27 held atoms of the slab's 76 (Ge₅₄H₁₉Cl₃), in a periodic cell of 12.00 by 12.00 Å at 120° (1.25 nm²) that is 27.5 Å high.", "dft": "Plane-wave PAW DFT, with a cutoff of 510 eV (around which the plane waves fade out), a 2×2 mesh of k-points shifted from Γ by 0.5 and 0.5 of a step, Gaussian smearing of 0.01 eV and a dipole correction. Each gas is one molecule in a box, at the same cutoff. Structures were converged on r²SCAN+rVV10's own forces, to 0.03 eV/Å unless a doubt says otherwise, by our optimiser, in which a learned potential only chooses the next point. Each energy is then a single point with a search for lower electronic states, magnetic ones included. The values in HSE06-D3(BJ), rev-vdW-DF2 and RPBE are such single points on r²SCAN+rVV10's structures, and not those methods' own minima or saddles. RPBE has no dispersion term, so can put a state that dispersion binds, as it does a large adsorbed molecule, far too high.", "search": "Paths were searched with the potential PET-MAD (PET-MAD-S 1.6, learned from r²SCAN without spin), with D3(BJ) added. From 1 choice of reacting atoms it relaxed 80 poses with the bonds half made, tried to climb from 2 of them to saddles, and drove the bonds from 26 other starts, and found 0 paths. The lowest paths, if any, were then tried in DFT. Each saddle has a negative curvature in DFT, and was followed down on both sides. A lower path, or another reaction altogether, may exist. Any barrier between the gas and the path's start wasn't searched for in DFT. Beside those counts, a second search from 22 new starts, with another learned potential, offered DFT one further path. Paths that begin after some other reaction were refused. That was so for 18 of the first search's tries, so another reaction may come first. The lowest product was also sought by a second search, from new starts. The searches for paths gave DFT none of this step. In a further try DFT led the etchant to the bond along 5 open lines, which PET-MAD had helped to choose. On a line, one of the etchant's atoms was held near points 0.2 Å apart while the rest relaxed roughly, and was then let go. Saddles were sought freely from the humps of any line that ended as asked. Of 5 starts, 5 gave the step's new bonds with no other change, and none took the etchant to another atom or bond. The path that is given came from that try.", "clusters": "A value “on a cluster” is the slab's in HSE06-D3(BJ), plus the named method's less HSE06-D3(BJ)'s on H9Cl4Ge5, which is cut from each structure around the reacting atoms, with H on its 7 cut bonds. A gas is its own cluster. Those runs are the DFT code's, all-electron and scalar-relativistic, with the functionals in x2c-TZVPPall with added diffuse functions, and with no counterpoise correction. Whatever the cluster leaves out, such as most of a molecule's binding by dispersion, stays the hybrid's.", "zero_point_terms": "They are harmonic, from the vibrations of 11 atoms at and around the reacting bonds, with all the others held.", "warnings": "The optimiser's points go through the program's interface for dynamics, which can warn of a trajectory's energy whenever the search jumps to an unrelated structure. A real change of electronic state at a given structure shows against its single point, and is then listed as a doubt."}, "known_errors": ["For five abstractions of H from silanes and germane by H or Br atoms in the gas, whose measured activation energies are 0.03 to 0.22 eV, r²SCAN+rVV10 and HSE06-D3(BJ) gave no barrier, and CCSD(T) on r²SCAN+rVV10's paths was 67% too low, so all missed our mark. The highest step of one atom's removal didn't predict the measured activation energies of eight whole etches of Si and SiO₂, and missed our mark. Three of those, all by halogens or their atoms, had a stage for which no path to a stable product was found, and the other five were off by 0.8 eV on average (about 80%).", "In a random 44 steps with a whole barrier, a harder search from another seed moved that by a mean 0.04 eV (3%), and lowered no highest saddle by over 0.05 eV, but in two it found only a barrier 0.3 or 0.5 eV (5 or 48%) higher. Of eight with a partial or stray path, it lowered one by 1.05 eV (75% of those barriers' mean). Of 11 with no barrier, it gave a saddle in one. ", "Energies are electronic ones, extrapolated to no smearing, with no zero-point, thermal or entropy terms and no spin–orbit coupling. They hold for this slab and coverage, and the slab's size wasn't varied for this case.", "A surface that earlier steps prepared may not be in its lowest form. ", "The earlier steps leave the group in a pit, where its neighbours' new atoms can press on it, and its leaving relieves that strain. ", "A radical's barrier depends on the side from which it comes, and even a harder search can miss the best side. "], "doubts": ["Semilocal DFT spreads an unpaired electron too widely, which usually lowers a radical's barriers, and can remove them.", "Spin–orbit coupling is left out. It lowers a free halogen atom more than a bound one, so energies from the gas are too low, slightly for Cl and most for I.", "Some of these results are doubtful; see the notes after them."], "reacting_bonds": {"mechanism_searched": "The radical binds to the reacting Ge atom, and the bond parts. An attack on the bond's other atom is another step.", "site_and_mechanism": "directly", "bonds_to_form": ["Ge46–Cl77"], "bonds_to_break": ["Ge46–Ge39"]}, "outcome": "One saddle was found on the path. The step's largest rise is from the path's end to the products apart. A free etchant may well be drawn to another atom first.", "values": [{"quantity": "barrier", "definition": "The energy of the saddle less that of the path's start.", "eV": {"r²SCAN+rVV10": 0.24, "HSE06-D3(BJ)": 0.46, "rev-vdW-DF2": 0.14, "RPBE": 0.26, "ωB97M-V on a cluster": null}, "agreement": "The slab's 3 methods with dispersion span 0.32 eV, or 133% of r²SCAN+rVV10's value.", "zero_point_term_to_add_eV": {"r²SCAN+rVV10": 0.01}}, {"quantity": "saddle's energy from the gas", "definition": "The energy of the saddle less that of the reactants apart. It's negative where the saddle lies below the gas's level.", "eV": {"r²SCAN+rVV10": -0.13, "HSE06-D3(BJ)": 0.17, "rev-vdW-DF2": -0.31, "RPBE": -0.02, "ωB97M-V on a cluster": null}, "agreement": "The slab's 3 methods with dispersion disagree on the sign, and span 0.48 eV, or 369% of r²SCAN+rVV10's value.", "zero_point_term_to_add_eV": {"r²SCAN+rVV10": 0.01}}, {"quantity": "reverse barrier", "definition": "The energy of the saddle less that of the path's end.", "eV": {"r²SCAN+rVV10": 2.22, "HSE06-D3(BJ)": 2.35, "rev-vdW-DF2": 2.13, "RPBE": 2.62, "ωB97M-V on a cluster": null}, "agreement": "The slab's 3 methods with dispersion span 0.22 eV, or 10% of r²SCAN+rVV10's value.", "zero_point_term_to_add_eV": {"r²SCAN+rVV10": -0.01}}, {"quantity": "largest rise", "definition": "Each method's own largest rise from one state to a later one, between the reactants and the products, among the states that it calculated. In r²SCAN+rVV10 it's from the path's end to the products apart.", "eV": {"r²SCAN+rVV10": 0.37, "HSE06-D3(BJ)": 0.53, "rev-vdW-DF2": 0.35, "RPBE": 0.26, "ωB97M-V on a cluster": null}, "agreement": "The slab's 3 methods with dispersion span 0.18 eV, or 49% of r²SCAN+rVV10's value.", "zero_point_term_to_add_eV": {"r²SCAN+rVV10": -0.01}}, {"quantity": "adsorption energy", "definition": "The energy of the path's start less that of the reactants apart. It's negative where the gas binds, before it reacts. Only places near the reacting sites were searched.", "eV": {"r²SCAN+rVV10": -0.37, "HSE06-D3(BJ)": -0.29, "rev-vdW-DF2": -0.45, "RPBE": -0.27, "ωB97M-V on a cluster": -0.24}, "agreement": "The slab's 3 methods with dispersion agree on the sign, and span 0.16 eV, or 43% of r²SCAN+rVV10's value. RPBE, without dispersion, has the same sign as r²SCAN+rVV10.", "zero_point_term_to_add_eV": {"r²SCAN+rVV10": 0.01}}, {"quantity": "reaction energy", "definition": "The energy of the products apart less that of the reactants apart. It's negative where the step releases energy. The surface after was relaxed from this path's end, and may not be in its lowest form.", "eV": {"r²SCAN+rVV10": -1.98, "HSE06-D3(BJ)": -1.65, "rev-vdW-DF2": -2.08, "RPBE": -2.91, "ωB97M-V on a cluster": null}, "agreement": "The slab's 3 methods with dispersion agree on the sign, and span 0.43 eV, or 22% of r²SCAN+rVV10's value. RPBE, without dispersion, has the same sign as r²SCAN+rVV10.", "zero_point_term_to_add_eV": {"r²SCAN+rVV10": 0.01}}, {"quantity": "reaction energy before anything leaves", "definition": "The energy of the path's end less that of the reactants apart.", "eV": {"r²SCAN+rVV10": -2.35, "HSE06-D3(BJ)": -2.18, "rev-vdW-DF2": -2.43, "RPBE": -2.63, "ωB97M-V on a cluster": null}, "agreement": "The slab's 3 methods with dispersion agree on the sign, and span 0.25 eV, or 11% of r²SCAN+rVV10's value. RPBE, without dispersion, has the same sign as r²SCAN+rVV10.", "zero_point_term_to_add_eV": {"r²SCAN+rVV10": 0.03}}, {"quantity": "desorption energy of what leaves", "definition": "The energy of the products apart less that of the path's end. It includes the surface's relaxation afterwards, and no barrier to it was searched for.", "eV": {"r²SCAN+rVV10": 0.37, "HSE06-D3(BJ)": 0.53, "rev-vdW-DF2": 0.35, "RPBE": -0.28, "ωB97M-V on a cluster": null}, "agreement": "The slab's 3 methods with dispersion agree on the sign, and span 0.18 eV, or 49% of r²SCAN+rVV10's value. RPBE, without dispersion, has the opposite sign to r²SCAN+rVV10.", "zero_point_term_to_add_eV": {"r²SCAN+rVV10": -0.01}}], "notes": ["A separate search over sites and conformers found no product of this equation alone that lies more than 0.05 eV below this path's.", "HSE06-D3(BJ)'s values, and those on a cluster that build on them, are less sure, since the program warned of the saddle (gap may close, unstable filling).", "ωB97M-V on a cluster gave no energy for the saddle, the path's end and the surface after the step. A closed shell or a doublet on the cluster can't stand for the slab's spin."], "states": {"about": "All of these are r²SCAN+rVV10's, unless a key names another method. An atom's number is its place in the cell, and a bonded neighbour is any atom within about 1.3 times the sum of the covalent radii, which at a saddle can be a mere contact. Energies count from the surface before the step, with any arriving gas far away. An imaginary wavenumber is from DFT's curvature along a direction that the optimiser's model gave, so its size is a lower limit. Stiff vibrations are the harmonic ones above 1300 cm⁻¹, of the atoms around the reacting bonds alone. Bader's charges are left out where their basins were doubtful, and on a slab with covalent bonds between like atoms, where their signs can mislead. Löwdin's are on another scale, and are too positive by the electrons that their orbitals miss, as their mean shows. Atoms' moments are Hirshfeld's. A slab's gap and edges are those of the whole thin slab at its k-points, surface states and underside included, so they aren't the material's own. Those points omit Γ, so they can overstate even the slab's gap, and serve only to compare states. Where a molecule has no bound empty level, its LUMO is a state of its box. The dipole is the whole cell's, and is positive where its positive end is on top.", "in_order": [{"state": "the surface before the step", "is": "a minimum", "lengths_Å": {"Ge46–Ge39": 2.63}, "stiff_vibrations_per_cm": [2100, 2102], "bonded_neighbours_Å": {"Ge39": "Ge48 2.45, Ge54 2.45, Ge30 2.58, Ge46 2.63", "Ge46": "Cl72 2.18, Cl73 2.18, Cl75 2.19, Ge39 2.63"}, "loewdin_charges_e": {"Ge39": 0.04, "Ge46": 0.7, "mean of all atoms": 0.03}, "gap_eV": {"r²SCAN+rVV10": 1.05, "HSE06-D3(BJ)": 1.45}, "band_edges_from_the_vacuum_eV": {"r²SCAN+rVV10": {"highest_filled": -5.42, "lowest_empty": -4.37}, "HSE06-D3(BJ)": {"highest_filled": -5.59, "lowest_empty": -4.14}}, "dipole_e_Å": -0.46}, {"state": "the arriving gas", "is": "an atom of Cl", "bonded_neighbours_Å": {"Cl77": "none"}, "loewdin_charges_e": {"Cl77": 0.01, "mean of all atoms": 0.01}, "moments_muB": {"molecule": 1.0, "Cl77": 1.0}}, {"state": "the path's start", "is": "a minimum", "energy_eV": -0.37, "lengths_Å": {"Ge46–Cl77": 3.88, "Ge46–Ge39": 2.56}, "stiff_vibrations_per_cm": [2088, 2088], "bonded_neighbours_Å": {"Ge39": "Ge48 2.44, Ge54 2.45, Ge46 2.56, Ge30 2.57", "Ge46": "Cl72 2.16, Cl75 2.16, Cl73 2.21, Ge39 2.56", "Cl77": "none"}, "loewdin_charges_e": {"Ge39": 0.03, "Ge46": 0.71, "Cl77": -0.2, "mean of all atoms": 0.03}, "moments_muB": {"cell": 1.0, "Cl77": 0.75, "Cl73": 0.15}, "gap_eV": {"r²SCAN+rVV10": 0.06, "HSE06-D3(BJ)": 0.35}, "dipole_e_Å": -1.0}, {"state": "the saddle", "is": "a saddle", "energy_eV": -0.13, "lengths_Å": {"Ge46–Cl77": 2.99, "Ge46–Ge39": 2.59}, "angles_deg": {"Ge39–Ge46–Cl77": 164}, "imaginary_wavenumber_per_cm": 149, "stiff_vibrations_per_cm": [2096, 2098], "bonded_neighbours_Å": {"Ge39": "Ge48 2.45, Ge54 2.45, Ge46 2.59, Ge30 2.62", "Ge46": "Cl75 2.15, Cl72 2.15, Cl73 2.18, Ge39 2.59", "Cl77": "none"}, "loewdin_charges_e": {"Ge39": -0.01, "Ge46": 0.78, "Cl77": -0.38, "mean of all atoms": 0.03}, "moments_muB": {"cell": 0.94, "Cl77": 0.46}, "gap_eV": {"r²SCAN+rVV10": 0.0, "HSE06-D3(BJ)": 0.01}, "dipole_e_Å": -1.35}, {"state": "the path's end", "is": "a minimum", "energy_eV": -2.35, "lengths_Å": {"Ge46–Cl77": 2.12, "Ge46–Ge39": 4.66}, "stiff_vibrations_per_cm": [2046, 2050], "bonded_neighbours_Å": {"Ge39": "Ge48 2.44, Ge30 2.45, Ge54 2.46", "Ge46": "Cl77 2.12, Cl73 2.12, Cl72 2.12, Cl75 2.12", "Cl77": "Ge46 2.12"}, "loewdin_charges_e": {"Ge39": -0.05, "Ge46": 1.04, "Cl77": -0.19, "mean of all atoms": 0.03}, "gap_eV": {"r²SCAN+rVV10": 0.0, "HSE06-D3(BJ)": 0.0}, "dipole_e_Å": -0.02}, {"state": "the surface after the step", "is": "a minimum", "stiff_vibrations_per_cm": [2031, 2035], "bonded_neighbours_Å": {"Ge39": "Ge48 2.43, Ge30 2.45, Ge54 2.46"}, "loewdin_charges_e": {"Ge39": -0.04, "mean of all atoms": 0.03}, "gap_eV": {"r²SCAN+rVV10": 0.0, "HSE06-D3(BJ)": 0.0}, "dipole_e_Å": -0.03}, {"state": "the leaving gas", "is": "a molecule of GeCl₄", "lengths_Å": {"Ge46–Cl77": 2.11}, "bonded_neighbours_Å": {"Ge46": "Cl77 2.11, Cl72 2.11, Cl73 2.11, Cl75 2.12", "Cl77": "Ge46 2.11"}, "loewdin_charges_e": {"Ge46": 1.06, "Cl77": -0.19, "mean of all atoms": 0.06}, "homo_lumo_gap_eV": {"r²SCAN+rVV10": 5.29, "HSE06-D3(BJ)": 6.33}}]}, "structures": {"about": "Positions in Å of the reacting groups and the atoms that hold them, with the vacuum along +z. The minima and saddles are r²SCAN+rVV10's. The slab is periodic in its plane, so two bonded atoms may be printed a cell apart.", "the path's start": "Ge30 4.00 4.70 11.77; Ge39 4.00 4.41 14.33; Ge46 4.01 5.62 16.58; Ge48 6.12 3.32 14.88; Ge54 1.89 3.31 14.87; Cl72 2.34 6.77 17.33; Cl73 4.00 3.88 17.94; Cl75 5.71 6.73 17.32; Cl77 3.97 5.12 20.43", "the saddle": "Ge30 4.00 4.70 11.86; Ge39 4.00 4.47 14.47; Ge46 4.02 5.46 16.86; Ge48 6.12 3.31 14.88; Ge54 1.88 3.32 14.87; Cl72 2.29 6.69 17.20; Cl73 3.96 3.48 17.75; Cl75 5.88 6.48 17.20; Cl77 4.03 5.80 19.82", "the path's end": "Ge30 4.00 4.62 11.70; Ge39 4.01 4.78 14.15; Ge46 4.01 5.73 18.71; Ge48 5.96 3.49 14.83; Ge54 2.02 3.50 14.85; Cl72 2.27 6.43 17.72; Cl73 4.00 3.62 18.77; Cl75 5.72 6.42 17.67; Cl77 4.04 6.49 20.69"}, "notes_on_the_results": {"doubts": ["One of the potential's lowest adsorbed complexes reacted as DFT relaxed it, by this step or another, so there may be a way with no barrier.", "In the path's end and the surface after the step the total moment doesn't fit the number of electrons, since levels are partly filled over the k-points. That is no true spin state of one reacting site."]}, "run_times": ["r²SCAN+rVV10 relaxation, with the learned potential PET-MAD choosing the steps, 12 runs (72 to 77 atoms): 47 to 5,228 s each on 16 vCPUs (AMD EPYC, AMD EPYC 9755, Intel Xeon).", "r²SCAN+rVV10 single point, with a search for lower electronic states, 17 runs (72 to 77 atoms): 154 to 817 s each on 16 vCPUs (AMD EPYC, AMD EPYC 9755, Intel Xeon, Intel Xeon 6975P-C, Intel Xeon Platinum 8259CL).", "search for the lowest product with the learned potential PET-MAD and D3(BJ), 3 runs (74 to 77 atoms): 80 to 144 s each on 16 vCPUs (AMD EPYC, Intel Xeon).", "r²SCAN+rVV10 relaxation of a molecule in the DFT code, with the learned potential PET-MAD choosing the steps, 5 runs (1 to 5 atoms): 11 to 75 s each on 8 vCPUs (AMD EPYC, AMD EPYC 9755, Intel Xeon).", "r²SCAN+rVV10 single point of a molecule in the DFT code, with a search for lower electronic states, 5 runs (1 to 5 atoms): 14 to 127 s each on 8 vCPUs (AMD EPYC, AMD EPYC 9755).", "relaxations with the learned potential PET-MAD and D3(BJ) (76 atoms): 145 s on 8 vCPUs (AMD EPYC).", "search for the step's paths with the learned potential PET-MAD and D3(BJ), 2 runs (77 atoms): 246 to 3,104 s each on 16 vCPUs (AMD EPYC).", "starts for a second search with the learned potential PET-MAD and D3(BJ), 2 runs (77 atoms): 99 to 211 s each on 8 vCPUs (AMD EPYC, Intel Xeon).", "searches for saddles and their ends with a learned potential, and not DFT, 2 runs (77 atoms): 128 to 162 s each on one shared H100.", "single points on a second search's paths with the learned potential PET-MAD and D3(BJ), 2 runs (77 atoms): 53 to 78 s each on 4 vCPUs (AMD EPYC, Intel Xeon).", "r²SCAN+rVV10 search for saddles and their ends in the DFT code, with the learned potential PET-MAD choosing the steps, 2 runs (77 atoms): 1,708 to 12,600 s each on 16 vCPUs (AMD EPYC, Intel Xeon).", "first guesses at the step's saddles with the learned potential PET-MAD and D3(BJ) (77 atoms): 134 s on 16 vCPUs (Intel Xeon).", "relaxations with a learned potential, and not DFT (72 atoms): 5 s on one shared H100.", "checks of the proposed structures with the learned potential PET-MAD and D3(BJ) (77 atoms): 21 s on 8 vCPUs (Intel Xeon).", "rev-vdW-DF2 single point of a molecule in the DFT code, with a search for lower electronic states, 2 runs (1 to 5 atoms): 12 to 102 s each on 8 vCPUs (AMD EPYC).", "RPBE single point of a molecule in the DFT code, with a search for lower electronic states, 2 runs (1 to 5 atoms): 7 to 35 s each on 8 vCPUs (AMD EPYC).", "HSE06-D3(BJ) single point of a molecule in the DFT code, with a search for lower electronic states, 2 runs (1 to 5 atoms): 16 to 33 s each on 8 vCPUs (AMD EPYC).", "rev-vdW-DF2 single point, with a search for lower electronic states, 3 runs (72 to 77 atoms): 101 to 234 s each on 16 vCPUs (AMD EPYC, Intel Xeon).", "RPBE single point, with a search for lower electronic states, 3 runs (72 to 77 atoms): 133 to 238 s each on 16 vCPUs (Intel Xeon).", "HSE06-D3(BJ) single point, with a search for lower electronic states, 3 runs (72 to 77 atoms): 22 to 27 s each on one H100.", "r²SCAN+rVV10 force constants by finite differences in the DFT code, 8 runs (72 to 77 atoms): 975 to 3,730 s each on 16 vCPUs (AMD EPYC, AMD EPYC 9755, Intel Xeon, Intel Xeon 6975P-C).", "r²SCAN+rVV10 force constants by finite differences in the DFT code, 2 runs (1 to 5 atoms): 77 to 80 s each on 8 vCPUs (AMD EPYC).", "search for open lines to the bond with the learned potential PET-MAD and D3(BJ) (77 atoms): 678 s on 16 vCPUs (AMD EPYC).", "r²SCAN+rVV10 search for a direct attack in the DFT code, with the learned potential PET-MAD choosing the steps, 5 runs (77 atoms): 3,942 to 10,091 s each on 16 vCPUs (AMD EPYC, Intel Xeon 6975P-C).", "rev-vdW-DF2 single points on 4 structures in the DFT code, with a search for lower electronic states (77 atoms): 741 s on 16 vCPUs (Intel Xeon 6975P-C).", "RPBE single points on 4 structures in the DFT code, with a search for lower electronic states (77 atoms): 1,015 s on 16 vCPUs (AMD EPYC 9755).", "HSE06-D3(BJ) single points on 4 structures in the DFT code, with a search for lower electronic states (77 atoms): 124 s on one H100.", "single points of a molecule or a capped cluster in HSE06-D3(BJ), ωB97M-V, r²SCAN+rVV10, in a triple-zeta basis, in the DFT code, 4 runs (1 to 18 atoms): 4 to 156 s each on 8 vCPUs (AMD EPYC, AMD EPYC 9755)."]}